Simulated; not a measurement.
{"material": "amorphous SiO₂/largely crystalline HfO₂ with an oxide layer of 75% P and 25% Po", "family": "dipole layers between amorphous silica and largely crystalline hafnia", "design": {"dopant": "P", "codopant": "Po", "share": 25}, "added_cations_1e14_per_cm2": {"P": 5.44, "Po": 1.81}, "method": "Learned potentials made this structure. NEP89 quenched the two films, and PET-MAD relaxed them, and then, with every mass set to 25 u, melted the middle of the stack at 5000 K, held it at 3200 K for 4.5 ps, cooled it to 1400 K in 9 ps and then to 100 K, and relaxed it. r²SCAN at 500 eV (PAW, Γ point, dipole correction) then relaxed it for up to 12 steps, towards 0.12 eV/Å. Atoms tagged 0 stayed where the potentials put them, and those tagged 2 moved as one body. The undoped stacks' and crystalline oxides' values were calculated beforehand in the DFT code, with the same PAW files. A threshold shift is the vacuum step of a blank, which is the same stack with a layer of HfO₂, less this stack's. In trials with P alone, no chain of bonds joined the silica to the hafnia in 3 of 16 cells. The shift of such a cell is that of two separate faces with the oxide between them, and not of a bonded gate stack.", "check_against_measurements": "This method missed its check: for six elements, differences between mean shifts were 0.32 V off, where 0.25 was allowed and predicting no change gives 0.44. That supports a large change's direction, and not its size. The other quantities are unchecked. No measured shift was compared for P. No measured shift was compared for Po.", "limits": "There is no silicon channel, gate metal or fixed charge, and the layer was put at the interface by hand. The potentials have no explicit long-range electrostatics. PET-MAD's energies favour large dipoles more than r²SCAN's do, so it probably exaggerates differences between layers. The slab's free faces can set its gap. The melt's height is fixed by an assumed volume for each oxide, which the added thickness mostly repeats.", "note": "This is one small glass. Its step scatters from glass to glass by 0.6 to 1.2 V, depending on the layer, so only the mean of many is a prediction. A state's shares are as the DFT code divides it among the atoms, and another division would give other shares.", "zero_of_the_shifts": "The blank only adds HfO₂ to HfO₂, which should shift nothing, yet its vacuum step lies 0.26 ± 0.05 V from that of the stack with no layer, for an unknown cause. So the zero of these shifts is unsure by about that much, and those from the blank were mostly more negative than the measured ones.", "threshold_shift_of_all_cells_V": {"mean": -1.216, "standard_error": 0.086, "cells": 121, "mean_from_the_stack_with_no_layer": -0.967}, "r2SCAN": {"vacuum_step_hafnia_less_silica_eV": -1.351, "slab_gap_eV": 2.605, "highest_filled_state_shares": {"Si": 0.01, "O": 0.95, "Hf": 0.0, "Po": 0.0, "P": 0.03}, "lowest_empty_state_shares": {"Si": 0.01, "O": 0.46, "Hf": 0.02, "Po": 0.5, "P": 0.02}, "threshold_shift_V": -0.175, "largest_force_left_eV_per_angstrom": 0.12, "dopants": {"P": {"effective_coordination_number": 3.91, "oxygen_bond_angstrom": 1.537, "share_of_its_oxygens_on_Si": 0.22, "share_of_its_oxygens_on_Hf": 0.57}, "Po": {"effective_coordination_number": 3.22, "oxygen_bond_angstrom": 2.046, "share_of_its_oxygens_on_Si": 0.29, "share_of_its_oxygens_on_Hf": 0.43}}, "Si_O_Si_bridges": 44, "oxygens_on_one_Si": 9, "O_O_bonds": 0}, "structure_from_the_learned_potentials": {"cell_angstrom": [10.5, 10.5, 30.0], "elements": "Si Si O O Si O Si O Si Si O O O O O O Si O O Si O O Si O O O O O Si O O O O Si O O Si Si O O Si O Si Si O O Si Si O O O O O O Si O O O O O O O Si O O Si O Si Si O O Si O O O Hf Hf O Hf Hf O Hf Hf O O O O O O Hf O O O O O O O O O Hf Hf O O O Hf Hf O O O Hf O O O O Hf O Hf O O Hf Hf O Hf Hf Hf Hf O O O O O Hf O Hf O O O O O Hf O O O Hf O Po O P O O O O O P O O O Po O O O P O P P O O P O O O", "tags": "101011110001111000100001101100000001100111100011101010011100011000010001112212221112122122111221222121121112122221211122121121211122221121211122111111111111111111111111111", "positions_angstrom": [[9.603, 3.526, 11.474], [3.743, 7.962, 6.116], [9.959, 7.277, 13.288], [6.683, 7.696, 8.011], [9.137, 6.512, 12.052], [1.209, 7.702, 9.491], [5.302, 8.046, 10.948], [2.652, 5.547, 9.07], [7.82, 4.75, 7.169], [2.595, 2.684, 7.445], [5.491, 1.182, 6.282], [2.623, 2.128, 12.638], [4.602, 6.876, 16.415], [5.812, 8.244, 12.486], [5.42, 9.36, 10.129], [7.615, 5.301, 8.687], [2.109, 6.927, 8.425], [10.08, 1.79, 8.282], [6.316, 6.876, 10.401], [6.416, 6.373, 8.895], [4.412, 10.348, 8.244], [3.906, 3.559, 7.764], [4.159, 0.345, 6.708], [10.262, 9.438, 10.51], [8.133, 1.12, 12.798], [9.396, 4.462, 7.005], [6.641, 0.783, 10.944], [4.151, 1.085, 10.657], [6.806, 7.455, 6.399], [1.114, 6.364, 7.293], [6.284, 1.548, 8.779], [2.072, 2.208, 8.881], [2.573, 7.153, 5.264], [4.028, 4.717, 8.885], [5.128, 5.672, 8.232], [0.056, 3.589, 10.164], [10.149, 8.13, 9.569], [6.64, 1.864, 7.213], [7.368, 5.939, 6.143], [2.559, 5.17, 12.129], [9.595, 1.322, 13.429], [9.702, 5.02, 12.025], [0.658, 10.369, 11.469], [9.496, 8.738, 6.471], [3.752, 9.564, 5.816], [1.523, 3.654, 6.772], [3.336, 0.822, 12.009], [0.573, 2.217, 9.453], [4.473, 4.524, 10.453], [0.493, 5.216, 5.076], [7.66, 6.362, 12.644], [6.892, 3.44, 6.936], [7.207, 0.988, 17.181], [9.544, 8.254, 8.032], [1.056, 6.641, 5.701], [9.291, 7.146, 10.572], [2.238, 10.122, 11.702], [0.5, 1.271, 10.725], [3.296, 7.754, 7.68], [2.926, 1.389, 6.555], [8.011, 1.134, 6.816], [10.494, 0.061, 12.954], [4.007, 5.631, 11.58], [10.473, 7.84, 5.519], [5.292, 7.533, 5.783], [9.605, 1.288, 6.788], [10.063, 10.273, 6.406], [5.318, 0.447, 9.636], [0.107, 3.94, 6.068], [7.954, 8.522, 5.929], [10.096, 2.412, 5.679], [6.227, 6.832, 13.149], [8.862, 5.512, 20.512], [8.1, 7.93, 20.1], [1.906, 3.937, 23.107], [8.626, 0.436, 24.489], [7.404, 2.285, 18.84], [4.624, 7.441, 22.914], [3.379, 0.438, 24.499], [6.04, 2.187, 23.388], [5.61, 7.476, 19.279], [4.044, 1.239, 17.816], [4.151, 4.732, 16.34], [9.877, 3.94, 22.903], [0.845, 2.117, 21.21], [9.876, 0.438, 22.907], [4.675, 2.191, 24.865], [5.798, 9.16, 21.193], [4.625, 0.441, 22.911], [0.793, 5.688, 23.389], [2.798, 6.529, 19.946], [6.313, 0.22, 14.64], [5.714, 2.148, 21.396], [9.874, 7.439, 22.904], [1.905, 7.44, 23.109], [7.104, 0.466, 19.865], [9.923, 2.19, 24.863], [7.483, 9.189, 24.913], [7.483, 5.684, 24.918], [6.865, 9.211, 19.005], [6.04, 9.188, 23.391], [0.027, 7.812, 18.828], [6.444, 8.652, 16.768], [2.232, 2.188, 24.924], [9.991, 7.342, 20.782], [1.475, 0.257, 20.539], [3.333, 4.135, 19.808], [2.234, 9.188, 24.923], [0.548, 9.09, 21.262], [3.378, 7.438, 24.5], [7.155, 0.438, 23.097], [4.625, 3.945, 22.913], [1.905, 0.438, 23.11], [4.978, 10.057, 18.664], [0.792, 2.187, 23.392], [3.017, 1.114, 19.546], [7.142, 6.11, 19.688], [5.679, 5.755, 21.226], [9.924, 9.184, 24.863], [8.629, 7.434, 24.49], [10.279, 3.928, 20.73], [7.482, 2.185, 24.912], [4.926, 0.423, 20.584], [4.271, 7.746, 20.801], [0.791, 9.187, 23.392], [1.992, 3.851, 13.399], [7.155, 3.938, 23.098], [6.447, 7.19, 14.755], [8.978, 2.762, 19.87], [0.599, 10.256, 18.728], [7.152, 7.436, 23.105], [3.378, 3.938, 24.5], [9.924, 5.685, 24.86], [8.628, 3.935, 24.488], [8.788, 9.5, 17.999], [3.363, 4.262, 14.659], [4.675, 5.688, 24.875], [2.802, 5.468, 17.698], [2.232, 5.688, 24.92], [5.058, 3.854, 20.686], [0.167, 8.922, 16.547], [6.58, 4.163, 19.418], [4.677, 9.19, 24.869], [6.038, 5.685, 23.396], [8.171, 2.877, 11.106], [10.158, 6.48, 15.181], [3.907, 7.178, 11.001], [10.335, 9.099, 18.014], [6.11, 2.687, 12.604], [0.647, 5.786, 21.379], [9.397, 1.333, 15.044], [0.713, 4.949, 14.614], [10.241, 2.738, 12.836], [5.528, 7.874, 15.824], [6.185, 4.594, 16.186], [1.02, 4.661, 19.204], [4.225, 0.155, 13.284], [8.108, 10.36, 15.864], [3.235, 9.478, 20.859], [8.173, 3.544, 17.278], [5.303, 2.118, 19.059], [2.442, 5.233, 19.163], [5.085, 5.737, 12.832], [7.093, 1.895, 11.859], [4.82, 10.435, 14.671], [4.631, 8.868, 14.968], [3.785, 3.014, 17.098], [7.617, 4.817, 16.686], [8.478, 5.233, 15.422], [4.07, 0.602, 15.798], [7.668, 6.003, 17.675]]}, "structure_after_r2SCAN": {"cell_angstrom": [10.5, 10.5, 30.0], "elements": "Si Si O O Si O Si O Si Si O O O O O O Si O O Si O O Si O O O O O Si O O O O Si O O Si Si O O Si O Si Si O O Si Si O O O O O O Si O O O O O O O Si O O Si O Si Si O O Si O O O Hf Hf O Hf Hf O Hf Hf O O O O O O Hf O O O O O O O O O Hf Hf O O O Hf Hf O O O Hf O O O O Hf O Hf O O Hf Hf O Hf Hf Hf Hf O O O O O Hf O Hf O O O O O Hf O O O Hf O Po O P O O O O O P O O O Po O O O P O P P O O P O O O", "tags": "101011110001111000100001101100000001100111100011101010011100011000010001112212221112122122111221222121121112122221211122121121211122221121211122111111111111111111111111111", "positions_angstrom": [[9.588, 3.426, 11.498], [3.743, 7.962, 6.116], [9.896, 7.126, 13.355], [6.683, 7.696, 8.011], [9.151, 6.402, 12.05], [1.214, 7.713, 9.486], [5.266, 8.01, 10.949], [2.654, 5.549, 9.071], [7.82, 4.75, 7.169], [2.595, 2.684, 7.445], [5.491, 1.182, 6.282], [2.583, 1.976, 12.605], [4.561, 6.634, 16.282], [5.819, 8.147, 12.478], [5.341, 9.336, 10.152], [7.615, 5.301, 8.687], [2.109, 6.927, 8.425], [10.08, 1.79, 8.282], [6.3, 6.868, 10.393], [6.416, 6.373, 8.895], [4.412, 10.348, 8.244], [3.906, 3.559, 7.764], [4.159, 0.345, 6.708], [10.185, 9.365, 10.523], [8.177, 0.954, 12.758], [9.396, 4.462, 7.005], [6.655, 0.698, 10.914], [4.16, 1.089, 10.63], [6.806, 7.455, 6.399], [1.114, 6.364, 7.293], [6.284, 1.548, 8.779], [2.072, 2.208, 8.881], [2.573, 7.153, 5.264], [4.028, 4.717, 8.885], [5.128, 5.672, 8.232], [0.053, 3.523, 10.201], [10.137, 8.069, 9.563], [6.64, 1.864, 7.213], [7.368, 5.939, 6.143], [2.502, 5.096, 12.059], [9.63, 1.174, 13.418], [9.719, 4.905, 12.079], [0.659, 10.278, 11.414], [9.496, 8.738, 6.471], [3.752, 9.564, 5.816], [1.523, 3.654, 6.772], [3.321, 0.711, 11.936], [0.579, 2.18, 9.453], [4.467, 4.482, 10.44], [0.493, 5.216, 5.076], [7.643, 6.224, 12.547], [6.892, 3.44, 6.936], [7.142, 0.806, 16.976], [9.544, 8.254, 8.032], [1.056, 6.641, 5.701], [9.346, 7.028, 10.57], [2.244, 10.014, 11.565], [0.495, 1.184, 10.683], [3.296, 7.754, 7.68], [2.926, 1.389, 6.555], [8.011, 1.134, 6.816], [10.563, -0.047, 12.924], [3.958, 5.575, 11.558], [10.473, 7.84, 5.519], [5.292, 7.533, 5.783], [9.605, 1.288, 6.788], [10.063, 10.273, 6.406], [5.32, 0.426, 9.624], [0.107, 3.94, 6.068], [7.954, 8.522, 5.929], [10.096, 2.412, 5.679], [6.226, 6.702, 13.076], [8.718, 5.242, 20.307], [7.968, 7.658, 19.878], [1.746, 3.66, 22.874], [8.466, 0.159, 24.256], [7.256, 2.034, 18.66], [4.464, 7.165, 22.681], [3.219, 0.161, 24.266], [5.88, 1.911, 23.155], [5.472, 7.205, 19.061], [3.869, 1.004, 17.648], [4.077, 4.493, 16.186], [9.716, 3.664, 22.67], [0.704, 1.857, 20.984], [9.715, 0.162, 22.674], [4.515, 1.915, 24.632], [5.654, 8.883, 20.956], [4.465, 0.165, 22.678], [0.632, 5.411, 23.156], [2.632, 6.292, 19.692], [6.307, -0.08, 14.474], [5.574, 1.901, 21.159], [9.714, 7.163, 22.671], [1.745, 7.163, 22.876], [6.938, 0.213, 19.663], [9.763, 1.914, 24.63], [7.323, 8.912, 24.68], [7.322, 5.407, 24.685], [6.721, 8.949, 18.829], [5.88, 8.911, 23.158], [-0.118, 7.546, 18.581], [6.382, 8.45, 16.657], [2.072, 1.912, 24.691], [9.851, 7.068, 20.557], [1.345, -0.024, 20.363], [3.187, 3.913, 19.528], [2.073, 8.912, 24.69], [0.397, 8.81, 21.029], [3.217, 7.162, 24.267], [6.994, 0.161, 22.864], [4.465, 3.669, 22.68], [1.745, 0.162, 22.877], [4.825, 9.811, 18.456], [0.632, 1.911, 23.159], [2.889, 0.876, 19.413], [7.003, 5.838, 19.488], [5.508, 5.487, 20.998], [9.764, 8.908, 24.63], [8.469, 7.158, 24.257], [10.148, 3.656, 20.508], [7.322, 1.909, 24.679], [4.783, 0.163, 20.383], [4.122, 7.464, 20.576], [0.631, 8.911, 23.159], [1.927, 3.728, 13.28], [6.995, 3.662, 22.865], [6.452, 7.011, 14.684], [8.809, 2.492, 19.714], [0.525, 9.984, 18.517], [6.992, 7.159, 22.872], [3.217, 3.661, 24.266], [9.764, 5.409, 24.627], [8.468, 3.659, 24.255], [8.685, 9.31, 17.822], [3.344, 4.104, 14.482], [4.514, 5.412, 24.642], [2.628, 5.255, 17.434], [2.072, 5.412, 24.686], [4.881, 3.595, 20.461], [0.016, 8.704, 16.33], [6.408, 3.911, 19.197], [4.516, 8.914, 24.636], [5.878, 5.409, 23.163], [8.154, 2.788, 11.142], [10.106, 6.216, 15.184], [3.876, 7.134, 11.012], [10.217, 8.861, 17.81], [6.139, 2.501, 12.684], [0.512, 5.516, 21.141], [9.413, 1.114, 15.021], [0.693, 4.738, 14.596], [10.238, 2.611, 12.835], [5.479, 7.656, 15.723], [6.11, 4.327, 16.017], [0.857, 4.421, 18.944], [4.201, -0.059, 13.153], [8.077, 10.162, 15.729], [3.087, 9.189, 20.651], [8.101, 3.301, 17.124], [5.151, 1.865, 18.837], [2.274, 5.003, 18.9], [5.048, 5.64, 12.794], [7.112, 1.762, 11.878], [4.809, 10.201, 14.529], [4.566, 8.643, 14.869], [3.626, 2.78, 16.905], [7.54, 4.557, 16.51], [8.427, 4.976, 15.267], [4.069, 0.406, 15.631], [7.584, 5.757, 17.488]]}, "run_times": ["melt and quench of 2 cells with the learned potential PET-MAD, 64 runs (171 atoms): 2,550 to 6,141 s each on 4 vCPUs (AMD EPYC, Intel Xeon).", "r²SCAN relaxation, 126 runs (171 atoms): 370 to 3,231 s each on 16 vCPUs (AMD EPYC, Intel Xeon).", "HSE06 single point, 4 runs (171 atoms): 713 to 1,000 s each on 16 vCPUs (AMD EPYC)."]}